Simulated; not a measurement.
{"formula": "Na2Er2O(BO3)2", "space_group": "P2_1/c", "property": "band gap", "method": {"name": "HSE06, without phonons or spin–orbit coupling", "program": "our DFT code"}, "notes": ["HSE06's band edges were sought on its k-mesh, at points where the ground state's bands lie at or near their edges, and where its own levels pointed to a narrower gap. So a place that symmetry doesn't fix is usually taken from those bands, and is only rough.", "Real 4f levels can lie within the gap, and absorb light below it.", "Coordinates of k are in the reciprocal axes of the conventional cell.", "The remaining notes are on the crystal's structure and ground state.", "Er is calculated as trivalent, with its 4f electrons held in the core, so their moment and levels are left out. Its PAW file is pslibrary's, regenerated with an added f projector that was set by agreement with VASP."], "values": {"band_gap_eV": 6.15, "gap_type": "indirect, but nearly direct", "valence_top_at": "near k = (0.37, 0.38, −0.54)", "conduction_bottom_at": "Γ", "least_direct_gap_eV": 6.17, "least_direct_gap_at": "Γ"}, "structure": {"cell": {"a": 10.5, "b": 6.155, "c": 10.132, "beta": 117.72}, "sites": [["Na", "4e", 0.0241, 0.058, 0.2611], ["Na", "4e", 0.111, 0.7333, 0.0495], ["Er", "4e", 0.3179, 0.0813, 0.9143], ["Er", "4e", 0.4848, 0.5391, 0.1831], ["B", "4e", 0.1857, 0.2481, 0.5818], ["B", "4e", 0.2933, 0.6528, 0.8522], ["O", "4e", 0.1029, 0.1639, 0.9443], ["O", "4e", 0.1332, 0.1461, 0.666], ["O", "4e", 0.1843, 0.7474, 0.8665], ["O", "4e", 0.335, 0.2354, 0.1339], ["O", "4e", 0.3525, 0.0447, 0.4146], ["O", "4e", 0.3517, 0.7414, 0.2713], ["O", "4e", 0.474, 0.6254, 0.5966]], "relaxed_in": "r²SCAN", "starting_structure": "a calculated one from the Materials Project"}, "ground_state": {"method": "r²SCAN", "program": "our DFT code", "energy_above_hull_meV_per_atom": 0, "band_gap_eV": 5.09, "magnetic_order_without_4f_moments": "none"}, "notes_on_the_results": {"on_the_method": {"known_error": "In our tests on 19 crystals other than halides to which it gave over 6 eV, HSE06 missed the measured gap, mostly an edge of absorption, by 0.65 eV on average, and was usually too narrow."}}, "run_times": {"this_property": ["Our DFT code, HSE06 single point with band energies (52 atoms, 12 k-points, bands at 8 k-points): 11 min on 16 vCPUs (AMD EPYC)."]}}